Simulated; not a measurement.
{"formula": "LaIr3Ga4", "space_group": "P4/mmm", "property": "electric field gradients and quadrupole couplings", "method": {"name": "r²SCAN", "program": "dft", "known_error": "These runs use's own PAW data, which differ from the ground state's."}, "notes": ["The gradients are for atoms at rest. Vzz is the tensor's principal value of largest size. A coupling is the size of eQVzz/h, for the isotope's tabulated quadrupole moment Q (Stone, IAEA, INDC(NDS)-0833, 2021). A site's number counts its element's sites in the structure's order.", "Spin–orbit coupling is left out, which can move the gradients at and beside Ir. In our tests it moved some heavy elements' by next to nothing, and Bi's in Bi₂Se₃ by over half."], "caution": "Some of these results are doubtful; see the notes after them.", "values": {"sites": {"La": {"Vzz_1e21_V_per_m2": 16.0, "asymmetry": 0.0, "isotope": "139La", "quadrupole_coupling_size_MHz": 79.8, "highest_NQR_line_MHz": 17.1}, "Ir1": {"Vzz_1e21_V_per_m2": 3.91, "asymmetry": 0.0, "Vzz_axis": "along c", "isotope": "191Ir", "quadrupole_coupling_size_MHz": 77.1, "highest_NQR_line_MHz": 38.6}, "Ir2": {"Vzz_1e21_V_per_m2": -8.37, "asymmetry": 0.0, "Vzz_axis": "along c (towards a neighbouring Ir)", "isotope": "191Ir", "quadrupole_coupling_size_MHz": 165, "highest_NQR_line_MHz": 82.6}, "Ga": {"Vzz_1e21_V_per_m2": -1.23, "asymmetry": 0.54, "isotope": "69Ga", "quadrupole_coupling_size_MHz": 5.1, "highest_NQR_line_MHz": 2.67}}}, "structure": {"cell": {"a": 4.2, "c": 8.315}, "sites": [["La", "1a", 0, 0, 0], ["Ir", "1b", 0, 0, 0.5], ["Ir", "2h", 0.5, 0.5, 0.1535], ["Ga", "4i", 0, 0.5, 0.3278]], "relaxed_in": "r²SCAN", "starting_structure": "a calculated one from the Alexandria database"}, "ground_state": {"method": "r²SCAN", "program": "dft", "energy_above_hull_meV_per_atom": 97, "magnetic_order": "none"}, "notes_on_the_results": {"notes": ["By Löwdin's projections in the DFT code, Ir1's d orbitals hold 8.19 electrons, and dxy + dx²−y² − (dxz + dyz)/2 − dz² is −0.02, with z along the axis of Vzz; Ir2's d orbitals hold 8.12 electrons, and dxy + dx²−y² − (dxz + dyz)/2 − dz² is +0.07, with z along the axis of Vzz. These counts move charge from anions to cations, so they compare only between sites with like neighbours, and to about 0.03 electron. A positive imbalance makes Vzz more positive, but uneven p orbitals, which aren't counted, often outweigh it.", "The gradient at Ir1 and Ir2 is less sure than the known error says.", "At La and Ga, a coarser mesh of k-points may change the gradient by up to a quarter, or by 0.04 × 10²¹ V/m² where it is small."]}, "run_times": {"this_property": ["r²SCAN single point with electric field gradients (8 atoms, 2,700 k-points): 84 s on 4 vCPUs (Intel Xeon).", "r²SCAN single point with electric field gradients on a coarser k-mesh as a check (8 atoms, 1,210 k-points): 40 s on 4 vCPUs (Intel Xeon).", "r²SCAN single point (8 atoms, 576 k-points): 31 s on 4 vCPUs (Intel Xeon).", "Together these used 10 vCPU-minutes."]}}